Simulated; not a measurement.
{"formula": "CaAu3Ga3", "space_group": "P2_1/m", "property": "Bader charges", "method": {"name": "r²SCAN, with Bader's analysis of the density", "program": "our DFT code", "known_error": "In our tests on over 100 crystals, our DFT code's and VASP's mean charges of an element differed by 0.01 e in the median, and by about 0.3 e at most, in perchlorates, where our DFT code's match a calculation with all the electrons."}, "notes": ["Sites are numbered by element in the order of the structure's list, and are given only where an element's atoms differ by 0.05 e or more.", "A Bader charge is not an oxidation state: in a salt it's usually smaller, and in an alloy it also counts how the atoms share the space.", "Our own script averages the atoms' charges, and gives any maximum of the density on a bond between two like atoms of a non-metal or metalloid to those atoms.", "Electrons between the atoms, as in an electride, count as an atom's unless the density has a maximum there.", "The values leave out spin–orbit coupling."], "values": {"mean_charges_e": {"Ca": 1.43, "Au": -0.89, "Ga": 0.42}, "charges_of_unlike_sites_e": {"Au1": -0.69, "Au2": -0.81, "Au3": -1.18, "Ga1": 0.35, "Ga2": 0.47, "Ga3": 0.43}, "mean_basin_volumes_Å3": {"Ca": 13.4, "Au": 24.5, "Ga": 16.0}}, "structure": {"cell": {"a": 6.973, "b": 4.528, "c": 8.912, "beta": 106.69}, "sites": [["Ca", "2e", 0.1547, 0.25, 0.2924], ["Au", "2e", 0.0849, 0.25, 0.6222], ["Au", "2e", 0.6754, 0.25, 0.438], ["Au", "2e", 0.739, 0.25, 0.9477], ["Ga", "2e", 0.108, 0.25, 0.9156], ["Ga", "2e", 0.4869, 0.25, 0.6618], ["Ga", "2e", 0.5006, 0.25, 0.1239]], "relaxed_in": "r²SCAN", "starting_structure": "a calculated one from the Alexandria database"}, "ground_state": {"method": "r²SCAN", "program": "our DFT code", "energy_above_hull_meV_per_atom": 38, "magnetic_order": "none"}, "run_times": {"this_property": ["Our DFT code, r²SCAN single point with Bader charges (14 atoms, 320 k-points): 22 s on 16 vCPUs (AMD EPYC)."]}}